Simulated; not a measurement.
{"formula": "ZnAl2SeS3", "space_group": "P1", "property": "surface energy and band edges", "of": {"face": "(1 -1 0)", "terminations": ["half a plane of AlSeS, with ZnAlS2 at 1.92 Å beneath it as cut", "half a plane of AlSeS, with ZnAlS2 at 1.91 Å beneath it as cut"]}, "method": {"name": "r²SCAN on a slab, with HSE06 for the band edges that are marked so", "program": "dft", "known_error": "In our tests on ten faces, ionisation energies were on average 0.4 eV off in HSE06 and 0.8 in r²SCAN, and up to 1.1 and 1.7 too low (MgO), and seven faces' affinities 0.3 and 0.4 eV off on average, and up to 0.9 and 1.2; the surface energy is untested."}, "notes": ["The band edges are the crystal's own, and leave out the face's states in the gap, which either side may hold.", "The cut leaves half of one plane on each side, and a face that ends in a whole plane can have very different values.", "The cut breaks 3.8 Al–S (2.26 to 2.27 Å), 1.3 Al–Se (2.39 Å), 1.3 Zn–S (2.35 Å) and 1.3 Zn–Se (2.45 Å) bonds per nm², for the two new faces together.", "The slab's two sides differ, so its energy and stress are their means, and any pair of numbers is in the order of the terminations.", "The slab is bare and stoichiometric. A learned potential (PET-OMat) chose its cut and starting positions, from which r²SCAN relaxed it, with its middle held. A reconstruction may have been missed.", "The remaining notes are on the crystal's structure and ground state.", "The gap in r²SCAN is typically 20 to 30% too narrow, by our tests."], "caution": "Some of these results are doubtful; see the notes after them.", "structure": {"cell": {"a": 5.372, "b": 5.39, "c": 6.426, "alpha": 113.88, "beta": 114.01, "gamma": 90.69}, "sites": [["Zn", "1a", 0, 0, 0], ["Al", "1a", 0.5086, 0.491, 0.0001], ["Al", "1a", 0.7641, 0.2562, 0.5094], ["Se", "1a", 0.3849, 0.8654, 0.2738], ["S", "1a", 0.1333, 0.1308, 0.7469], ["S", "1a", 0.6261, 0.6108, 0.747], ["S", "1a", 0.875, 0.3784, 0.2555]], "relaxed_in": "r²SCAN", "starting_structure": "a calculated one from the Open Quantum Materials Database", "slab": {"atoms": 84, "thickness_A": 23.0, "surface_cell": {"a": 6.51, "b": 12.44, "gamma": 101.3}}}, "values": {"mean_surface_energy_J_per_m2": 0.77, "ionisation_energy_eV": [7.23, 7.18], "electron_affinity_eV": [3.88, 3.84], "ionisation_energy_hse06_eV": [7.62, 7.6], "electron_affinity_hse06_eV": [3.74, 3.73], "filled_surface_states_above_valence_top_eV": 0.95, "mean_tensile_surface_stress_averaged_over_directions_N_per_m": 0.1, "outer_atoms_move_out_from_slab_middle_A": [{"S": 0.1, "Al": -0.35, "Se": 0.12}, {"S": 0.06, "Al": -0.34, "Se": 0.17}]}, "ground_state": {"method": "r²SCAN", "program": "dft", "energy_above_hull_meV_per_atom": 8, "magnetic_order": "none"}, "notes_on_the_results": {"notes": ["Another cut of this face, which the learned potential puts about as low or lower, wasn't calculated to the end or failed a check."]}, "run_times": {"this_property": ["The learned potential PET-OMat, first guess at the structure, which DFT may not use (7 atoms): 7 s on 4 vCPUs (AMD EPYC).", "The learned potential PET-OMat, screening and relaxations of candidate slabs, 6 runs (at most 128 atoms): from 50 s (1 face) to 3.7 min (14 faces) on 16 vCPUs, summing to 8.5 min.", "r²SCAN single point, 25 runs: from 8 s (42 atoms, 6 k-points, cell with vacuum) to 4.2 min (56 atoms, 66 k-points, cell with vacuum) on 16 vCPUs, summing to 24 min.", "r²SCAN single point, 7 runs: from 14 s (7 atoms, 96 k-points) to 28 s (14 atoms, 56 k-points) on 4 vCPUs (Intel Xeon), summing to 2.4 min.", "r²SCAN relaxation in a fixed cell, 4 runs (6 k-points, cell with vacuum): from 37 s (42 atoms, 7 steps) to 2.1 min (84 atoms, 8 steps) on 16 vCPUs (Intel Xeon), summing to 4.8 min.", "r²SCAN single point with band energies, 2 runs (8 k-points, cell with vacuum): 69 s (84 atoms, bands at 17 k-points) and 1.7 min (56 atoms, bands at 22 k-points) on 16 vCPUs.", "r²SCAN single point with band energies, 2 runs (7 atoms, bands at 1 k-point): 8 s (45 k-points) and 11 s (4×4×4 k-mesh) on 4 vCPUs (Intel Xeon).", "HSE06 single point with band energies (7 atoms, 45 k-points, bands at 3 k-points): 14 s on 16 vCPUs (Intel Xeon).", "HSE06 single point, 2 runs (cell with vacuum): 56 s (56 atoms, 2 k-points) and 2.8 min (42 atoms, 6 k-points) on 16 vCPUs (Intel Xeon).", "Together these used 12 vCPU-hours.", "These runs were for 7 cuts of its faces together."]}}